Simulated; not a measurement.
{"material": "amorphous SiO₂/largely crystalline HfO₂ with an oxide layer of 50% Al and 50% Ca", "family": "dipole layers between amorphous silica and largely crystalline hafnia", "design": {"dopant": "Ca", "codopant": "Al", "share": 50}, "added_cations_1e14_per_cm2": {"Al": 3.63, "Ca": 3.63}, "method": "Learned potentials made this structure. NEP89 quenched the two films, and PET-MAD relaxed them, and then, with every mass set to 25 u, melted the middle of the stack at 5000 K, held it at 3200 K for 4.5 ps, cooled it to 1400 K in 9 ps and then to 100 K, and relaxed it. r²SCAN at 500 eV (PAW, Γ point, dipole correction) then relaxed it for up to 12 steps, towards 0.12 eV/Å. Atoms tagged 0 stayed where the potentials put them, and those tagged 2 moved as one body. The undoped stacks' and crystalline oxides' values were calculated beforehand in the DFT code, with the same PAW files. A threshold shift is the vacuum step of a blank, which is the same stack with a layer of HfO₂, less this stack's.", "check_against_measurements": "This method missed its check: for six elements, differences between mean shifts were 0.32 V off, where 0.25 was allowed and predicting no change gives 0.44. That supports a large change's direction, and not its size. The other quantities are unchecked. Measured with Al alone, in other stacks: +40 mV for each 10¹⁴/cm² (Suarez-Segovia et al., IEEE Electron Device Letters), and +0.12 V for 0.56 nm of its oxide (Zheng et al., IEEE Transactions on Electron Devices, 2022). No measured shift was compared for Ca.", "limits": "There is no silicon channel, gate metal or fixed charge, and the layer was put at the interface by hand. The potentials have no explicit long-range electrostatics. PET-MAD's energies favour large dipoles more than r²SCAN's do, so it probably exaggerates differences between layers. The slab's free faces can set its gap. The melt's height is fixed by an assumed volume for each oxide, which the added thickness mostly repeats.", "note": "This is one small glass. Its step scatters from glass to glass by 0.6 to 1.2 V, depending on the layer, so only the mean of many is a prediction. A state's shares are as the DFT code divides it among the atoms, and another division would give other shares.", "zero_of_the_shifts": "The blank only adds HfO₂ to HfO₂, which should shift nothing, yet its vacuum step lies 0.26 ± 0.05 V from that of the stack with no layer, for an unknown cause. So the zero of these shifts is unsure by about that much, and those from the blank were mostly more negative than the measured ones.", "threshold_shift_of_all_cells_V": {"mean": -0.407, "standard_error": 0.08, "cells": 128, "mean_from_the_stack_with_no_layer": -0.143}, "r2SCAN": {"vacuum_step_hafnia_less_silica_eV": -1.44, "slab_gap_eV": 4.164, "highest_filled_state_shares": {"O": 0.94, "Si": 0.04, "Hf": 0.0, "Al": 0.0, "Ca": 0.02}, "lowest_empty_state_shares": {"O": 0.39, "Si": 0.0, "Hf": 0.61, "Al": 0.0, "Ca": 0.0}, "threshold_shift_V": 0.174, "largest_force_left_eV_per_angstrom": 0.116, "dopants": {"Al": {"effective_coordination_number": 3.92, "oxygen_bond_angstrom": 1.764, "share_of_its_oxygens_on_Si": 0.62, "share_of_its_oxygens_on_Hf": 0.38}, "Ca": {"effective_coordination_number": 4.39, "oxygen_bond_angstrom": 2.303, "share_of_its_oxygens_on_Si": 0.38, "share_of_its_oxygens_on_Hf": 0.62}}, "Si_O_Si_bridges": 40, "oxygens_on_one_Si": 16, "O_O_bonds": 0}, "structure_from_the_learned_potentials": {"cell_angstrom": [10.5, 10.5, 29.0], "elements": "O O Si O O O O O O Si Si O Si Si Si O O O Si O O O Si O O O Si Si O O Si O O O Si O Si O O Si O O O O O Si O Si O Si Si O O Si Si Si O O O O O Si O O O O Si Si O O O O Hf O O Hf Hf O O Hf O O O Hf O O O O O O O O O Hf O O O Hf Hf O O Hf O Hf O O Hf O Hf O Hf O O O Hf O Hf Hf O O O O O Hf Hf O Hf Hf Hf Hf O O O O O O Hf O O O O Hf O O Al O O Ca O Al O O O O O Al O O Al Ca Ca Ca", "tags": "011110111000001011111011111000010110111000100010011000110110111011010101211221211111222112112222112221111222212121111222221121121111112211222222111111111111111111", "positions_angstrom": [[4.499, 5.243, 8.245], [2.06, 2.519, 9.808], [4.392, 4.968, 9.805], [9.643, 0.004, 14.001], [3.394, 10.275, 12.159], [5.368, 9.921, 8.074], [1.251, 6.834, 15.41], [7.813, 9.923, 11.228], [7.553, 7.019, 11.004], [0.792, 3.009, 8.895], [7.914, 2.068, 6.621], [8.447, 5.785, 8.754], [2.76, 0.124, 5.88], [0.438, 2.083, 6.11], [8.843, 6.804, 9.982], [2.792, 8.955, 5.467], [3.164, 5.577, 13.322], [9.112, 8.383, 9.465], [10.305, 6.721, 16.224], [10.072, 6.234, 10.77], [9.802, 0.578, 10.077], [0.823, 3.657, 5.726], [3.814, 9.115, 11.202], [5.978, 0.942, 10.1], [0.303, 7.122, 17.737], [7.976, 2.05, 11.317], [3.146, 3.185, 10.795], [3.788, 9.513, 8.268], [1.086, 4.467, 8.176], [6.609, 2.054, 5.616], [2.963, 7.455, 6.298], [3.176, 7.714, 11.844], [4.731, 3.863, 5.99], [5.232, 6.102, 10.516], [6.023, 7.237, 11.338], [4.02, 1.155, 5.462], [3.907, 6.964, 13.14], [5.52, 7.01, 12.901], [5.388, 8.703, 11.006], [8.201, 5.135, 7.297], [9.337, 1.757, 5.868], [6.716, 5.608, 6.728], [10.377, 2.153, 12.312], [8.079, 3.522, 7.325], [2.84, 0.066, 7.5], [6.01, 0.874, 8.49], [2.873, 4.86, 10.525], [5.057, 2.26, 6.148], [9.622, 5.495, 6.527], [9.555, 1.974, 10.937], [6.942, 0.789, 11.414], [3.342, 8.028, 7.775], [1.396, 0.926, 5.42], [5.08, 5.308, 6.715], [1.988, 8.217, 14.922], [6.979, 5.129, 16.199], [7.493, 1.018, 7.811], [1.066, 8.686, 13.707], [8.919, 8.001, 13.586], [1.676, 6.366, 6.315], [4.672, 3.404, 10.201], [10.033, 9.096, 13.262], [10.01, 3.111, 9.866], [4.261, 6.503, 5.917], [3.248, 9.504, 9.773], [7.837, 5.181, 17.625], [0.707, 5.04, 6.664], [9.243, 9.614, 10.517], [0.707, 1.94, 7.692], [3.127, 2.591, 12.262], [5.08, 1.998, 7.761], [6.204, 0.733, 12.838], [9.119, 4.654, 22.041], [3.407, 2.807, 16.223], [7.744, 10.201, 17.787], [3.867, 2.067, 23.146], [7.367, 2.068, 23.148], [3.09, 5.212, 17.705], [5.616, 6.016, 23.521], [2.167, 8.754, 18.278], [2.214, 10.048, 19.858], [4.232, 2.652, 18.599], [9.259, 7.3, 19.758], [9.049, 8.649, 18.332], [0.363, 8.791, 21.765], [9.12, 3.212, 23.57], [3.867, 8.79, 21.762], [6.092, 1.241, 15.816], [3.993, 0.495, 14.557], [3.871, 6.068, 21.563], [0.413, 4.31, 18.028], [1.941, 7.297, 19.635], [7.361, 8.789, 21.763], [9.112, 9.903, 22.048], [7.365, 6.07, 21.563], [9.112, 0.768, 23.521], [2.135, 4.772, 19.95], [0.327, 5.891, 19.461], [5.615, 9.906, 22.051], [7.372, 3.54, 21.755], [2.116, 3.209, 23.564], [2.606, 0.924, 16.085], [5.588, 5.357, 19.793], [5.519, 2.798, 16.903], [9.1, 4.816, 19.962], [0.367, 6.07, 21.561], [5.62, 4.656, 22.04], [5.616, 0.771, 23.527], [0.364, 7.313, 23.151], [9.136, 10.175, 19.939], [3.866, 7.314, 23.151], [3.629, 10.497, 17.686], [9.111, 8.458, 23.575], [7.159, 7.722, 18.39], [9.323, 3.557, 16.951], [3.997, 7.816, 18.221], [7.492, 6.063, 19.445], [0.365, 2.067, 23.145], [2.115, 6.014, 23.517], [3.869, 3.538, 21.753], [2.115, 0.768, 23.518], [0.363, 0.819, 21.562], [5.394, 4.793, 16.41], [7.525, 0.953, 19.357], [7.362, 7.314, 23.152], [1.317, 1.694, 17.433], [2.273, 3.42, 18.251], [2.115, 9.901, 22.046], [3.8, 0.951, 19.507], [3.717, 6.157, 19.34], [5.651, 0.014, 19.756], [9.331, 1.998, 18.554], [2.011, 2.091, 19.798], [0.31, 9.762, 18.089], [3.873, 0.819, 21.564], [2.115, 8.457, 23.574], [0.38, 0.916, 19.282], [6.782, 2.442, 18.36], [7.363, 0.82, 21.564], [0.367, 3.539, 21.751], [5.612, 8.461, 23.58], [2.119, 4.653, 22.04], [9.116, 6.016, 23.519], [5.618, 3.214, 23.566], [7.789, 7.908, 14.892], [9.791, 2.312, 15.447], [2.055, 9.268, 16.131], [5.675, 9.157, 17.485], [9.153, 7.952, 16.176], [3.047, 1.102, 13.151], [7.463, 3.59, 15.862], [10.288, 9.164, 11.676], [1.646, 1.264, 14.268], [9.779, 5.268, 15.862], [3.52, 7.828, 14.501], [5.722, 0.198, 14.423], [7.067, 6.39, 15.253], [6.697, 9.303, 15.073], [10.45, 1.602, 13.95], [1.401, 6.143, 11.721], [8.28, 0.582, 15.812], [3.304, 5.063, 15.502]]}, "structure_after_r2SCAN": {"cell_angstrom": [10.5, 10.5, 29.0], "elements": "O O Si O O O O O O Si Si O Si Si Si O O O Si O O O Si O O O Si Si O O Si O O O Si O Si O O Si O O O O O Si O Si O Si Si O O Si Si Si O O O O O Si O O O O Si Si O O O O Hf O O Hf Hf O O Hf O O O Hf O O O O O O O O O Hf O O O Hf Hf O O Hf O Hf O O Hf O Hf O Hf O O O Hf O Hf Hf O O O O O Hf Hf O Hf Hf Hf Hf O O O O O O Hf O O O O Hf O O Al O O Ca O Al O O O O O Al O O Al Ca Ca Ca", "tags": "011110111000001011111011111000010110111000100010011000110110111011010101211221211111222112112222112221111222212121111222221121121111112211222222111111111111111111", "positions_angstrom": [[4.499, 5.243, 8.245], [2.078, 2.529, 9.798], [4.486, 4.912, 9.801], [9.873, 0.045, 14.043], [3.625, 10.192, 12.221], [5.368, 9.921, 8.074], [1.525, 6.906, 15.439], [7.946, 9.881, 11.234], [7.705, 6.991, 11.036], [0.792, 3.009, 8.895], [7.914, 2.068, 6.621], [8.447, 5.785, 8.754], [2.76, 0.124, 5.88], [0.438, 2.083, 6.11], [8.958, 6.764, 9.979], [2.792, 8.955, 5.467], [3.29, 5.58, 13.384], [9.273, 8.347, 9.507], [10.628, 6.753, 16.305], [10.189, 6.144, 10.727], [9.947, 0.553, 10.148], [0.823, 3.657, 5.726], [3.953, 9.062, 11.188], [6.063, 0.898, 10.11], [0.662, 7.14, 17.807], [8.078, 2.007, 11.333], [3.218, 3.133, 10.766], [3.788, 9.513, 8.268], [1.086, 4.467, 8.176], [6.609, 2.054, 5.616], [2.963, 7.455, 6.298], [3.308, 7.656, 11.822], [4.731, 3.863, 5.99], [5.421, 5.973, 10.501], [6.158, 7.156, 11.312], [4.02, 1.155, 5.462], [4.053, 6.942, 13.13], [5.66, 6.952, 12.874], [5.502, 8.601, 10.918], [8.201, 5.135, 7.297], [9.337, 1.757, 5.868], [6.716, 5.608, 6.728], [10.489, 2.174, 12.362], [8.079, 3.522, 7.325], [2.84, 0.066, 7.5], [6.01, 0.874, 8.49], [2.99, 4.826, 10.571], [5.057, 2.26, 6.148], [9.622, 5.495, 6.527], [9.661, 1.95, 10.99], [7.058, 0.739, 11.409], [3.342, 8.028, 7.775], [1.396, 0.926, 5.42], [5.08, 5.308, 6.715], [2.255, 8.283, 14.947], [7.323, 5.134, 16.272], [7.493, 1.018, 7.811], [1.327, 8.8, 13.751], [9.222, 7.999, 13.686], [1.676, 6.366, 6.315], [4.732, 3.329, 10.129], [10.276, 9.137, 13.317], [10.037, 3.093, 9.893], [4.261, 6.503, 5.917], [3.31, 9.508, 9.799], [8.174, 5.204, 17.705], [0.707, 5.04, 6.664], [9.393, 9.578, 10.56], [0.707, 1.94, 7.692], [3.259, 2.504, 12.22], [5.08, 1.998, 7.761], [6.358, 0.68, 12.851], [9.506, 4.696, 22.125], [3.737, 2.828, 16.308], [8.116, 10.25, 17.864], [4.254, 2.109, 23.23], [7.754, 2.11, 23.232], [3.456, 5.248, 17.774], [6.003, 6.058, 23.605], [2.537, 8.782, 18.35], [2.591, 10.073, 19.941], [4.605, 2.678, 18.682], [9.642, 7.335, 19.836], [9.414, 8.689, 18.426], [0.75, 8.832, 21.849], [9.507, 3.253, 23.654], [4.254, 8.831, 21.846], [6.369, 1.247, 15.856], [4.257, 0.511, 14.606], [4.258, 6.11, 21.646], [0.78, 4.335, 18.119], [2.318, 7.331, 19.704], [7.748, 8.83, 21.847], [9.498, 9.944, 22.132], [7.752, 6.111, 21.646], [9.499, 0.81, 23.604], [2.522, 4.807, 20.026], [0.707, 5.922, 19.536], [6.002, 9.948, 22.135], [7.758, 3.581, 21.838], [2.503, 3.251, 23.648], [2.896, 0.955, 16.14], [5.965, 5.402, 19.879], [5.851, 2.809, 16.965], [9.479, 4.852, 20.04], [0.754, 6.112, 21.645], [6.006, 4.698, 22.123], [6.003, 0.813, 23.611], [0.751, 7.355, 23.235], [9.51, 10.207, 20.024], [4.252, 7.356, 23.235], [3.952, 10.544, 17.746], [9.498, 8.499, 23.659], [7.52, 7.771, 18.505], [9.674, 3.579, 17.059], [4.37, 7.852, 18.29], [7.865, 6.1, 19.527], [0.752, 2.108, 23.229], [2.502, 6.056, 23.601], [4.256, 3.58, 21.836], [2.502, 0.809, 23.602], [0.75, 0.861, 21.645], [5.738, 4.801, 16.484], [7.905, 0.998, 19.433], [7.749, 7.355, 23.236], [1.646, 1.738, 17.519], [2.637, 3.445, 18.329], [2.502, 9.943, 22.13], [4.169, 0.976, 19.581], [4.092, 6.19, 19.404], [6.027, 0.054, 19.823], [9.699, 2.034, 18.677], [2.39, 2.117, 19.877], [0.685, 9.785, 18.179], [4.26, 0.861, 21.648], [2.502, 8.498, 23.658], [0.756, 0.94, 19.369], [7.155, 2.453, 18.393], [7.75, 0.861, 21.648], [0.754, 3.581, 21.834], [5.999, 8.502, 23.664], [2.506, 4.695, 22.123], [9.502, 6.058, 23.603], [6.005, 3.255, 23.65], [8.098, 7.93, 14.989], [10.116, 2.337, 15.533], [2.372, 9.299, 16.185], [6.036, 9.209, 17.593], [9.464, 7.969, 16.275], [3.298, 1.052, 13.18], [7.812, 3.6, 15.937], [10.452, 9.141, 11.718], [1.908, 1.276, 14.312], [10.125, 5.285, 15.965], [3.76, 7.875, 14.468], [5.984, 0.184, 14.471], [7.408, 6.397, 15.326], [6.994, 9.318, 15.141], [10.711, 1.634, 14.0], [1.499, 6.131, 11.73], [8.551, 0.648, 15.871], [3.654, 5.077, 15.565]]}, "run_times": ["melt and quench of 2 cells with the learned potential PET-MAD, 64 runs (162 atoms): 1,917 to 4,628 s each on 4 vCPUs (AMD EPYC, Intel Xeon).", "r²SCAN relaxation, 128 runs (162 atoms): 103 to 1,247 s each on 16 vCPUs (AMD EPYC, Intel Xeon).", "HSE06 single point, 4 runs (162 atoms): 404 to 486 s each on 16 vCPUs (AMD EPYC)."]}